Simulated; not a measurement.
{"formula": "Na4UTe5", "space_group": "I4/m", "property": "magnetic ground state among collinear orders", "method": {"name": "r²SCAN+rVV10", "program": "dft", "known_error": "On compounds of Ce, Yb and the actinides in our tests, it told rightly whether a magnet has a net moment or is an antiferromagnet in 29 of 41, and gave moments to 30 of 43 that have no magnetic order. Its competing phases and elements may have used any of our builds. Put on one zero, their energies agreed within 0.13 meV per atom in nine of ten, but about one magnetic run in fifty ended in another state."}, "notes": ["The moments are spins alone, and a site's is that within a sphere whose radius is about 0.4 of its atom's shortest bond.", "A label such as Te2 counts that element's sites, in the structure's order.", "The values with spin–orbit coupling rest on a further run, with no atom moved and the spins started along c. All the others leave it out. A small change in an actinide's spin doesn't show that the coupling matters little.", "A partly filled 5f shell has several states in r²SCAN, and a calculation can end in one that is up to 0.1 eV per atom above the lowest, with another gap and another ranking of the magnetic orders. In our tests, r²SCAN's volumes for metals with moments on uranium ran from 4% too small to 7% too large.", "The moments on uranium are the spins alone, without the orbital moment, which opposes the spin and is usually as large or larger. The real moments on uranium, and their order, may be quite different, and in many such metals they vanish.", "DFT can miss strong correlation in the 5f bands of uranium, so the real states at the Fermi level may be quite different.", "r²SCAN+rVV10 can give a metal moments that are too large, or that the real one lacks, and can choose the wrong order."], "caution": "Some of these results are doubtful; see the notes after them.", "structure": {"cell": {"a": 10.021, "c": 6.239}, "sites": [["Na", "8h", 0.1981, 0.4107, 0], ["U", "2a", 0, 0, 0], ["Te", "2b", 0, 0, 0.5], ["Te", "8h", 0.0919, 0.7208, 0]], "relaxed_in": "r²SCAN+rVV10", "starting_structure": "a calculated one from the Alexandria database"}, "values": {"magnetic_order": "antiferromagnetic", "kind_of_order_is_decided_in_this_method": true, "net_moment_μB_per_formula_unit": 0.0, "site_moments_μB": {"U": [1.76, -1.76], "Te2": [0.2, -0.2]}, "with_spin_orbit": {"sizes_of_spin_moments_μB": {"U": 1.56, "Te": {"from": 0.0, "to": 0.16}}}, "without_it_on_the_same_k_points": {"sizes_of_spin_moments_μB": {"U": 1.75, "Te": {"from": 0.0, "to": 0.2}}}, "list_of_orders_from_another_structure_or_filling": [{"order": "the ground state's order (spins opposed in all of the U–U pairs at 6.24 Å and half at 7.74 Å)", "energy_meV_per_magnetic_atom": -218}, {"order": "parallel spins on U (1.4 μB on U)", "energy_meV_per_magnetic_atom": 0}, {"order": "spins opposed in none of the U–U pairs at 6.24 Å and all at 7.74 Å (1.4 μB on U)", "energy_meV_per_magnetic_atom": 10.1}, {"order": "spins opposed in none of the U–U pairs at 6.24 Å and half at 7.74 Å (1.4 μB on U)", "energy_meV_per_magnetic_atom": 11.6}]}, "ground_state": {"method": "r²SCAN+rVV10", "program": "dft", "energy_above_hull_meV_per_atom": 90}, "notes_on_the_results": {"notes": ["By their coarse meshes of k-points, the list's energies can be several meV off.", "The runs in the list of orders had another structure, spin state or filling of the orbitals than the ground state, so their energies don't measure the coupling of its spins.", "Spins are opposed in all of the U–U pairs at 6.24 Å and in half at 7.74 Å. The spins form alternating (101) layers, 5.3 Å apart. The pairs that Te bridges at over 140° are U–Te–U at 6.24 Å (180°), all opposed.", "This is the lowest state found from 12 collinear starts. The list's distances and energies, per U, are from rougher runs with fewer k-points, on one structure close to the final one. With the two compared states relaxed and with the full k-points, this state lies 4.4 meV per U below the state whose large U spins are parallel.", "Parallel spins gain 192 meV per U on leaving the crystal's symmetry, under which the electrons share a degenerate level's orbitals equally. That comes from filling some of those orbitals rather than others, together with the distortion, and mostly from the filling if the atoms hardly move. The comparison of the orders allows for it.", "Spin–orbit coupling, which the search of orders leaves out, splits an f shell's levels by itself, so the real crystal may gain nothing by distorting.", "In its magnetic order, a distortion strains the crystal by up to 0.4%, which is averaged out in the structure that is given."]}}